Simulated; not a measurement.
{"step": "Ta(NH3)Cl* → Ta(NH3)* + Cl*", "face": "ε-TaN(10-11)", "about": "Part of a network of reactions for the thermal atomic layer deposition of TaN on itself. The slab was cut from the crystal at rev-vdW-DF2's lattice (a = 5.210, c = 2.913 Å), and is 9.2 Å thick, with its lowest 58% of atoms held and N outermost. In rev-vdW-DF2 it had the lowest surface energy of 12 endings with the film's own formula, of 4 low-index faces that aren't polar, each in its smallest cell. In rev-vdW-DF2's tests of this slab with Cl, CO and an adatom, a finer k-mesh than the energies' moved an energy of adsorption by up to 0.02 eV (0.7%), a wider cell (where the site was the same) by 0.006 eV (0.3%), and more held layers by 0.03 eV (1.1%), where the percentages are of those energies' mean size. Vibrations are taken on a rigid slab, so by the reduced mass the stretch of a bond to one of its N, other than H's, can be a quarter or more too low. The film is taken to be this form of the crystal, though it may grow in another, or be amorphous.", "method": "Plane-wave PAW DFT in our DFT code. rev-vdW-DF2 made the structures and vibrations, from starts that learned potentials proposed, and r²SCAN+rVV10, optB88-vdW and RPBE are single points on those structures. optB88-vdW is close kin to rev-vdW-DF2, so their agreement shows little, and RPBE has no dispersion, so it binds large fragments too weakly. A star marks what is adsorbed. Each fragment is alone in its cell on a clean face, where a film that grows is crowded and rough. Energies are electronic, with no zero-point energy unless they say so. The slab is Ta48N48, with its lowest 56 atoms held, in a cell of 1.12 nm² by 25 Å, with a dipole correction. Its k-mesh is 2×2 shifted for structures and 3×3 shifted for energies, which are extrapolated from a Gaussian smearing of 0.2 eV. Each energy had a search for lower electronic states. rev-vdW-DF2's also tested for a magnet, and the other methods have spin only where it found one. Wavenumbers are with the slab held still, so by the reduced mass the stretch of a bond to one of its atoms is too low, by up to about half where that atom is much the lighter. Reactants and products are each at their lowest found, and apart, from runs that aren't among those timed here. Atoms count as bonded within 1.22 times the sum of their covalent radii plus 0.1 Å, and hollows of different stacking aren't told apart.", "search": "The learned potential PET-MAD began 18 scans and 40 guesses with the bonds half made, and refined the lowest, which it also tried at 24 other places. Another learned potential climbed from 32 copies of the lowest tops. DFT tried 3 of the lowest paths, and a lower one may exist. Moves between sites and conformers are taken to be faster than the step. One calculator jumped between all these structures, which is the likely cause of any warning on its trajectory's energy.", "known_errors": ["Against 15 barriers of small molecules on Ru, Rh, Ir and NiAl, derived from measurements (three are those of functionals that match molecular beams, one of them RPBE), the mean absolute error was 0.41 eV (46% of the mean size) in rev-vdW-DF2, 0.50 (55%) in r²SCAN+rVV10, 0.35 (39%) in optB88-vdW and 0.16 (18%) in RPBE. On average rev-vdW-DF2 put the 7 from the gas 0.56 eV (77%) too low, the 5 splittings on the surface 0.29 eV (31%) too low and the 3 recombinations 0.28 eV (22%) too high. In rev-vdW-DF2, 29 differences between them of over 0.2 eV (0.87 on average) were 58% off, and 86% had the right sign. So rev-vdW-DF2 missed our pass mark (0.2 eV and 25%, with differences under 50% off and 85% right in sign). RPBE met it. Trends between faces are barely tested. No measured case had a halogen, a precursor or a large ligand, or was on Mo or a silicide.", "In all 26 whole reactions that were checked against tabulated enthalpies (of metal halides, carbonyls and RuO₄), all four methods put the way from the gaseous precursor to the film too far uphill, by a mean 1.6 to 1.9 eV a molecule (47% to 57% of the mean size). Their spread doesn't show this error, and how it's shared among the steps is unknown.", "A random 162 steps were searched again on PET-MAD alone, about three times as hard and from another seed. In rev-vdW-DF2 its top was over 0.1 eV lower (about 14% of a typical barrier) in 24, and that much higher in 11. Only 10 of the lower ones were converged saddles that lead to the products, and those were at most 0.5 eV lower.", "As a test of the program alone, VASP made r²SCAN+rVV10 single points on the same structures for 1099 steps of smaller fragments without spin. Its barriers differed from our DFT code's by a mean 0.004 eV (0.6% of their mean size), and by at most 0.03."], "outcome": "The top is a saddle that was converged on DFT's forces, with a negative curvature along its mode. DFT relaxations from its two sides gave the structures before and after it. Those could stop at 0.05 eV/Å, so either may be a shelf and no true minimum.", "top_above_the_reactants_eV": {"rev-vdW-DF2": 0.58, "r²SCAN+rVV10": 0.61, "optB88-vdW": 0.6, "RPBE": 0.78, "range": "0.20 eV, 31% of their mean size (0.03 eV without RPBE)"}, "reaction_energy_eV": {"rev-vdW-DF2": 0.11, "r²SCAN+rVV10": 0.16, "optB88-vdW": 0.12, "RPBE": 0.27, "range": "0.16 eV, 97% of their mean size (0.05 eV without RPBE)", "signs": "agree"}, "rates": {"about": "By transition-state theory, at kT/h over the highest in free energy of the top and the two sides, with no tunnelling, diffusion or count of equivalent paths. Where two fragments meet, a constant is per site, and is to be multiplied by both coverages. The adsorbate's atoms vibrate harmonically on a rigid slab, with imaginary modes and those under 50 cm⁻¹ raised to that, which understates the entropy of what is loosely bound.", "°C": [200, 300, 400], "forward": {"rev-vdW-DF2_zero_point_change_to_the_top_eV": -0.02, "rev-vdW-DF2_prefactor_over_the_top_at_300_°C_per_s": "2.5e+12", "log10_rate_constant_per_s": {"rev-vdW-DF2": [6.4, 7.5, 8.2], "r²SCAN+rVV10": [6.1, 7.2, 8.0], "optB88-vdW": [6.2, 7.3, 8.1], "RPBE": [4.3, 5.7, 6.7], "range": [2.1, 1.8, 1.5], "range_without_RPBE": [0.3, 0.3, 0.2]}}, "backward": {"rev-vdW-DF2_zero_point_change_to_the_top_eV": 0.0, "rev-vdW-DF2_prefactor_over_the_top_at_300_°C_per_s": "2.0e+12", "log10_rate_constant_per_s": {"rev-vdW-DF2": [7.2, 8.1, 8.7], "r²SCAN+rVV10": [7.5, 8.4, 8.9], "optB88-vdW": [7.2, 8.1, 8.7], "RPBE": [6.8, 7.8, 8.5], "range": [0.7, 0.6, 0.4], "range_without_RPBE": [0.3, 0.3, 0.2]}}}, "in_rev-vdW-DF2": {"apart": {"Ta(NH3)Cl*": "Ta to 2 N and 4 Ta", "Ta(NH3)*": "Ta to 2 N and 4 Ta", "Cl*": "Cl to 2 Ta"}, "along_the_path": {"before": {"eV_against_the_top_on_the_structures_mesh": -0.59, "parting_Ta1–Cl2_Å": 2.35, "bonded": "Ta to 2 N and 4 Ta"}, "top": {"eV_against_the_top_on_the_structures_mesh": 0.0, "parting_Ta1–Cl2_Å": 3.16, "bonded": "Ta to 2 N and 4 Ta; Cl to 1 Ta"}, "after": {"eV_against_the_top_on_the_structures_mesh": -0.64, "parting_Ta1–Cl2_Å": 4.34, "bonded": "Ta to 2 N and 4 Ta; Cl to 2 Ta"}}, "at_the_top": {"bonds_to_the_slab_Å": {"Ta1–N(s)": [1.98, 2.0], "Ta1–Ta(s)": [2.76, 2.88, 3.1, 3.3], "Cl2–Ta(s)": [2.56]}, "own_bonds_Å": {"Ta1–N3": 2.28, "N3–H4": 1.03, "N3–H5": 1.03, "N3–H6": 1.03}, "bader_charge_e": 0.51, "bader_charges_e": {"Ta1": 1.16, "Cl2": -0.71, "N3": -1.12, "H4": 0.38, "H5": 0.39, "H6": 0.41}, "work_function_eV": {"clean": 4.28, "with_it": 2.89}, "d_band_centre_of_the_bonded_atoms_when_clean_eV": 0.95, "largest_move_of_a_slab_atom_Å": 0.23, "wavenumbers_cm-1": "76i 27 81 99 107 130 160 186 209 357 551 577 1194 1573 1588 3279 3380 3416", "structure_Å": "Ta1 0.00 0.00 0.93; Cl2 1.51 2.75 1.36; N3 -0.32 0.66 3.09; H4 0.02 0.05 3.84; H5 -1.32 0.85 3.25; H6 0.18 1.56 3.16; Ta(s) -1.67 0.17 -1.27; Ta(s) 0.19 2.78 -0.84; Ta(s) 0.32 -2.51 -0.85; N(s) 0.45 0.73 -0.88; Ta(s) 2.50 0.01 -0.51; N(s) -1.18 -1.42 0.20"}}, "run_times": ["a search for a fragment's poses with the learned potential PET-MAD (102 atoms): 578 s on 16 vCPUs (Intel Xeon).", "a search for a step's saddles with the learned potential PET-MAD (102 atoms): 881 s on 16 vCPUs (AMD EPYC).", "rev-vdW-DF2 search for a saddle and its ends in our DFT code, with the learned potential PET-MAD choosing the steps (102 atoms): 1,595 s on 16 vCPUs (AMD EPYC).", "rev-vdW-DF2 relaxation of a slab in our DFT code (96 atoms): 72 s on 16 vCPUs (AMD EPYC).", "rev-vdW-DF2 single point on a slab in our DFT code, with a search for lower electronic states, 3 runs (96 to 102 atoms): 51 to 1,028 s each on 16 vCPUs (AMD EPYC, Intel Xeon).", "r²SCAN+rVV10 single point on a slab in our DFT code, with a search for lower electronic states, 2 runs (96 to 102 atoms): 514 to 963 s each on 16 vCPUs (Intel Xeon).", "optB88-vdW single point on a slab in our DFT code, with a search for lower electronic states, 2 runs (96 to 102 atoms): 78 to 109 s each on 16 vCPUs (AMD EPYC).", "RPBE single point on a slab in our DFT code, with a search for lower electronic states, 2 runs (96 to 102 atoms): 153 to 240 s each on 16 vCPUs (Intel Xeon).", "searches for saddles and their ends with a learned potential, and not DFT (102 atoms): 32 s on one shared H100.", "rev-vdW-DF2 force constants of an adsorbate by finite differences in our DFT code (102 atoms): 1,867 s on 16 vCPUs (Intel Xeon)."]}